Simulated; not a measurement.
{"material": "amorphous Ta₀.₉Hf₀.₁O₂.₄₅ on Ge", "family": "amorphous insulators on silicon, germanium and other cubic channels", "design": {"channel": "Ge", "host": "Ta", "guest": "Hf", "share": 0.1, "nitrogen": 0}, "what": "one periodic stack of amorphous Ta₀.₉Hf₀.₁O₂.₄₅ and Ge(001), with two interfaces", "formula": "Hf3Ta30Ge88O97", "method": "A stack is periodic, with two abrupt interfaces on Ge(001), and has no native oxide, interlayer, hydrogen or fixed charge. The insulator has just enough extra anions to take the electrons of the faces' cut bonds. The insulator was melted and quenched between the faces by the learned potential PET-MAD, with every mass set to 25 u, under restraints that keep the channel whole, its back bonds free of anions, the anions apart and the film unpolarised. Then r²SCAN relaxed it for up to about eight steps at one k-point, with the channel's inner planes held, and lined up the two sides by the potentials at their atoms. The insulator's edges are medians over 6 cells of the glass alone, which PET-MAD quenched and r²SCAN relaxed. They are from PBE0 with 1/ε∞ of exact exchange, in one snapshot of PET-MAD's zero-point and 300 K vibrations. The channel's edges are HSE06's at r²SCAN's lattice, with the valence edge raised as spin–orbit coupling raises r²SCAN's. The code is our DFT code, but for the channel's lattice and spin–orbit shift and the glass's ε∞, which are VASP's.", "check_against_measurements": {"summary": "This method failed its check, against internal photoemission from one group on 12 channels and photoemission from seven groups on silicon. Between channels, a change in the insulator's conduction edge over the channel's valence edge was 0.68 eV off (root mean square), where 0.5 was allowed and predicting no change gives 0.70. A change of insulator was 0.69 eV off for electrons, against 0.64, and 0.87 for holes, against 0.92. Without silica, both were about twice as far off as predicting no change. Against internal photoemission, the conduction edges of insulators other than silica lay 0.5 eV too low on silicon, on average, and 0.5 eV too high on germanium. Barriers for holes were 0.7 eV too high on average, and Al₂O₃'s and HfO₂'s on silicon 0.9 to 2.3 eV too high. Nine of the alloy channels weren't compared, SiGe among them. The channel's gap, which the barrier for electrons subtracts, is unchecked, as are the density, the permittivity and the bonds.", "properties": {}}, "caveats": ["The potential feels no long-range field, and it sets where the ions near the interface end up, and so the interface's dipole. Melting eight pairs again in r²SCAN moved their mean barriers by up to 0.7 eV, and the standard errors leave that out.", "A stack has a gap if r²SCAN gives it over 0.3 eV at its one k-point. The others are averaged in, and the mean is unsound if they are the majority.", "By our own rule, a cell is partly crystallised if its cations' strongest Bragg peak is over half a perfect crystal's. Glassy ones have 0.15 to 0.4 of it, and some lie between.", "The hybrid's gaps of these glasses can miss those of real films by about 2 eV either way. Silica's is 9.9 eV against a measured 8.9 (Afanas'ev and Stesmans, 2000)."], "this_stack": {"electron_barrier_ev": 1.537, "hole_barrier_ev": 3.473, "r2scan_gap_at_one_k_point_ev": 0.575}, "mean_of_all_stacks": {"electron_barrier_ev": 1.571, "hole_barrier_ev": 3.436, "percent_with_a_gap": 100.0}, "partly_crystallised": false, "strongest_bragg_peak_of_the_cations": 0.235, "mean_atom_of_the_channel_faces": {"bonds_to_insulator_anions": 2.125, "bonds_to_insulator_cations": 0.0, "bonds_along_the_face": 0.0, "share_with_under_four_bonds": 0.0}, "largest_force_left_ev_angstrom": 0.123, "quench_ps": 13.8, "structure_from_learned_potential": {"lattice_angstrom": [[11.361, 0.0, 0.0], [0.0, 11.361, 0.0], [0.0, 0.0, 31.635]], "sites_fractional": [["Ge", 0.983, 0.9245, 0.4753], ["Ge", 0.2747, 0.2817, 0.4553], ["Ge", 0.9725, 0.4675, 0.4457], ["Ge", 0.2764, 0.7567, 0.4401], ["Ge", 0.496, 0.9465, 0.4567], ["Ge", 0.7751, 0.2594, 0.442], ["Ge", 0.4998, 0.4719, 0.4669], ["Ge", 0.7634, 0.7592, 0.4425], ["Ge", 0.1277, 0.3675, 0.4044], ["Ge", 0.3879, 0.1225, 0.4157], ["Ge", 0.1166, 0.8776, 0.4094], ["Ge", 0.3924, 0.6051, 0.4043], ["Ge", 0.6239, 0.3794, 0.4061], ["Ge", 0.8963, 0.1035, 0.4089], ["Ge", 0.6235, 0.8679, 0.3995], ["Ge", 0.8773, 0.6189, 0.4019], ["Ge", 0.9968, 0.2426, 0.3603], ["Ge", 0.2506, 0.0073, 0.3652], ["Ge", 0.001, 0.7517, 0.3603], ["Ge", 0.2492, 0.4999, 0.3601], ["Ge", 0.499, 0.2487, 0.3628], ["Ge", 0.7529, 0.0053, 0.3605], ["Ge", 0.4954, 0.7429, 0.3577], ["Ge", 0.7454, 0.5002, 0.3589], ["Ge", 0.125, 0.125, 0.3142], ["Ge", 0.375, 0.375, 0.3142], ["Ge", 0.125, 0.625, 0.3142], ["Ge", 0.375, 0.875, 0.3142], ["Ge", 0.625, 0.125, 0.3142], ["Ge", 0.875, 0.375, 0.3142], ["Ge", 0.625, 0.625, 0.3142], ["Ge", 0.875, 0.875, 0.3142], ["Ge", 0.0, 0.0, 0.2693], ["Ge", 0.25, 0.25, 0.2693], ["Ge", 0.0, 0.5, 0.2693], ["Ge", 0.25, 0.75, 0.2693], ["Ge", 0.5, 0.0, 0.2693], ["Ge", 0.75, 0.25, 0.2693], ["Ge", 0.5, 0.5, 0.2693], ["Ge", 0.75, 0.75, 0.2693], ["Ge", 0.125, 0.375, 0.2244], ["Ge", 0.375, 0.125, 0.2244], ["Ge", 0.125, 0.875, 0.2244], ["Ge", 0.375, 0.625, 0.2244], ["Ge", 0.625, 0.375, 0.2244], ["Ge", 0.875, 0.125, 0.2244], ["Ge", 0.625, 0.875, 0.2244], ["Ge", 0.875, 0.625, 0.2244], ["Ge", 0.0, 0.25, 0.1796], ["Ge", 0.25, 0.0, 0.1796], ["Ge", 0.0, 0.75, 0.1796], ["Ge", 0.25, 0.5, 0.1796], ["Ge", 0.5, 0.25, 0.1796], ["Ge", 0.75, 0.0, 0.1796], ["Ge", 0.5, 0.75, 0.1796], ["Ge", 0.75, 0.5, 0.1796], ["Ge", 0.125, 0.125, 0.1347], ["Ge", 0.375, 0.375, 0.1347], ["Ge", 0.125, 0.625, 0.1347], ["Ge", 0.375, 0.875, 0.1347], ["Ge", 0.625, 0.125, 0.1347], ["Ge", 0.875, 0.375, 0.1347], ["Ge", 0.625, 0.625, 0.1347], ["Ge", 0.875, 0.875, 0.1347], ["Ge", 0.9921, 0.0078, 0.0886], ["Ge", 0.2543, 0.2483, 0.0898], ["Ge", 0.9956, 0.5034, 0.0921], ["Ge", 0.2504, 0.754, 0.0919], ["Ge", 0.4893, 0.0112, 0.0885], ["Ge", 0.7497, 0.2493, 0.0883], ["Ge", 0.5008, 0.4963, 0.0906], ["Ge", 0.7494, 0.7546, 0.0893], ["Ge", 0.1206, 0.373, 0.0525], ["Ge", 0.3778, 0.1442, 0.0377], ["Ge", 0.1264, 0.8839, 0.0495], ["Ge", 0.3817, 0.6316, 0.0504], ["Ge", 0.6178, 0.368, 0.0441], ["Ge", 0.8725, 0.133, 0.0394], ["Ge", 0.616, 0.8831, 0.0486], ["Ge", 0.8761, 0.6258, 0.046], ["Ge", 0.002, 0.2769, 0.9995], ["Ge", 0.2465, 0.0049, 0.0008], ["Ge", 0.0383, 0.7268, 0.0085], ["Ge", 0.241, 0.5104, 0.0149], ["Ge", 0.5331, 0.2381, 0.9865], ["Ge", 0.7234, 0.0109, 0.0015], ["Ge", 0.5124, 0.7431, 0.0042], ["Ge", 0.721, 0.521, 0.0068], ["O", 0.0168, 0.8055, 0.5148], ["Ta", 0.2103, 0.854, 0.6973], ["O", 0.7593, 0.9016, 0.9627], ["O", 0.4531, 0.8706, 0.8017], ["Ta", 0.3438, 0.8538, 0.9324], ["O", 0.4462, 0.4261, 0.6868], ["O", 0.0213, 0.7863, 0.9585], ["O", 0.2994, 0.7498, 0.7305], ["O", 0.0595, 0.9659, 0.7012], ["O", 0.6363, 0.094, 0.6324], ["O", 0.9973, 0.6037, 0.8171], ["Ta", 0.6251, 0.4325, 0.7842], ["O", 0.143, 0.6173, 0.9909], ["O", 0.7075, 0.2541, 0.8799], ["Ta", 0.19, 0.1019, 0.7297], ["O", 0.5384, 0.1301, 0.7332], ["O", 0.2933, 0.8146, 0.6464], ["Ta", 0.885, 0.8448, 0.9292], ["O", 0.4431, 0.3895, 0.77], ["O", 0.3626, 0.897, 0.9934], ["O", 0.2059, 0.9363, 0.7573], ["Hf", 0.6934, 0.1569, 0.7655], ["Ta", 0.5772, 0.7177, 0.5245], ["O", 0.028, 0.5387, 0.4929], ["O", 0.4595, 0.7397, 0.5736], ["O", 0.5553, 0.4197, 0.8383], ["O", 0.8552, 0.6699, 0.9229], ["O", 0.1445, 0.6193, 0.5738], ["O", 0.2321, 0.6925, 0.4907], ["O", 0.7075, 0.6884, 0.4885], ["O", 0.9642, 0.8997, 0.7977], ["O", 0.2123, 0.3592, 0.8051], ["O", 0.1136, 0.0194, 0.8644], ["O", 0.5983, 0.5639, 0.7417], ["O", 0.7476, 0.4736, 0.9553], ["Ta", 0.5489, 0.5493, 0.6863], ["O", 0.1887, 0.2191, 0.8953], ["O", 0.7419, 0.3122, 0.7992], ["O", 0.4799, 0.6869, 0.6666], ["O", 0.5553, 0.2159, 0.5672], ["O", 0.2955, 0.509, 0.8756], ["Ta", 0.1854, 0.2435, 0.5625], ["O", 0.9826, 0.3536, 0.8157], ["O", 0.8364, 0.1537, 0.7254], ["O", 0.2229, 0.9909, 0.9438], ["O", 0.3074, 0.2169, 0.7385], ["Ta", 0.1147, 0.9425, 0.8108], ["O", 0.4403, 0.2155, 0.6616], ["O", 0.6854, 0.6664, 0.5714], ["O", 0.9523, 0.2016, 0.8915], ["Ta", 0.8893, 0.505, 0.9245], ["O", 0.6255, 0.326, 0.735], ["O", 0.8268, 0.9589, 0.5819], ["O", 0.0613, 0.4891, 0.6532], ["Ta", 0.9392, 0.0815, 0.6884], ["O", 0.6299, 0.6423, 0.9995], ["Ta", 0.8527, 0.2695, 0.8491], ["O", 0.6923, 0.2101, 0.4867], ["O", 0.8332, 0.1156, 0.8221], ["O", 0.4719, 0.7562, 0.9502], ["O", 0.4388, 0.9761, 0.6121], ["O", 0.41, 0.9019, 0.8836], ["O", 0.8493, 0.4333, 0.8757], ["Ta", 0.0758, 0.4698, 0.5954], ["O", 0.1259, 0.1162, 0.7885], ["O", 0.6214, 0.8464, 0.6338], ["O", 0.7589, 0.5339, 0.7967], ["Ta", 0.0814, 0.472, 0.7922], ["O", 0.5673, 0.1523, 0.8187], ["O", 0.8373, 0.8826, 0.4641], ["O", 0.2432, 0.7275, 0.9195], ["Ta", 0.9863, 0.6097, 0.69], ["O", 0.1997, 0.8062, 0.8256], ["Hf", 0.3362, 0.7428, 0.7924], ["Ta", 0.4507, 0.8108, 0.6249], ["O", 0.8671, 0.6246, 0.6501], ["O", 0.818, 0.2096, 0.5558], ["O", 0.3566, 0.8771, 0.4611], ["O", 0.488, 0.1062, 0.8911], ["O", 0.0324, 0.4974, 0.7368], ["O", 0.5166, 0.301, 0.936], ["O", 0.5539, 0.8729, 0.5057], ["Ta", 0.7738, 0.5571, 0.6011], ["O", 0.0728, 0.1882, 0.7015], ["O", 0.9602, 0.3934, 0.9661], ["O", 0.3362, 0.0677, 0.8245], ["O", 0.7288, 0.4132, 0.5784], ["O", 0.869, 0.368, 0.4684], ["O", 0.0959, 0.1765, 0.9733], ["Ta", 0.4875, 0.0015, 0.8379], ["O", 0.9673, 0.9942, 0.9389], ["O", 0.2277, 0.3988, 0.5832], ["O", 0.0603, 0.5335, 0.9097], ["O", 0.9275, 0.5424, 0.5767], ["Ta", 0.7874, 0.9444, 0.8222], ["O", 0.3251, 0.1772, 0.5849], ["Ta", 0.3626, 0.4596, 0.8189], ["O", 0.0281, 0.3188, 0.5767], ["Ta", 0.4604, 0.2679, 0.7197], ["O", 0.4373, 0.6084, 0.8124], ["O", 0.2296, 0.5656, 0.795], ["O", 0.824, 0.9472, 0.6797], ["Ta", 0.8572, 0.6585, 0.7907], ["O", 0.9072, 0.1192, 0.632], ["O", 0.6313, 0.1177, 0.9772], ["Ta", 0.0974, 0.6653, 0.5201], ["Ta", 0.7337, 0.9647, 0.6318], ["O", 0.6707, 0.5168, 0.6495], ["O", 0.4805, 0.612, 0.4967], ["O", 0.2786, 0.0111, 0.6895], ["Ta", 0.9253, 0.0947, 0.5679], ["O", 0.3656, 0.3946, 0.4769], ["O", 0.0871, 0.7334, 0.6845], ["O", 0.6507, 0.9525, 0.8541], ["O", 0.2875, 0.4666, 0.9632], ["Hf", 0.233, 0.201, 0.8367], ["Ta", 0.2148, 0.5628, 0.9212], ["Ta", 0.4704, 0.1374, 0.612], ["O", 0.3823, 0.3012, 0.8509], ["O", 0.7648, 0.7734, 0.8122], ["Ta", 0.6725, 0.2953, 0.5382], ["O", 0.2004, 0.2399, 0.504], ["Ta", 0.5392, 0.2532, 0.8764], ["Ta", 0.0744, 0.1073, 0.9165], ["O", 0.8778, 0.8836, 0.8736], ["O", 0.7147, 0.9816, 0.771], ["O", 0.9587, 0.0384, 0.5125], ["O", 0.8851, 0.6788, 0.7334], ["O", 0.0937, 0.1081, 0.5772], ["O", 0.588, 0.4148, 0.5105]]}, "structure_after_r2scan": {"lattice_angstrom": [[11.361, 0.0, 0.0], [0.0, 11.361, 0.0], [0.0, 0.0, 31.635]], "sites_fractional": [["Ge", 0.9907, 0.898, 0.4763], ["Ge", 0.2839, 0.2728, 0.4516], ["Ge", 0.9781, 0.4605, 0.4403], ["Ge", 0.2754, 0.7454, 0.4406], ["Ge", 0.4959, 0.9345, 0.4527], ["Ge", 0.785, 0.249, 0.4383], ["Ge", 0.5091, 0.4621, 0.4642], ["Ge", 0.77, 0.7522, 0.438], ["Ge", 0.1347, 0.3606, 0.4024], ["Ge", 0.3914, 0.116, 0.4133], ["Ge", 0.1206, 0.8653, 0.4093], ["Ge", 0.396, 0.6004, 0.4044], ["Ge", 0.6301, 0.3692, 0.4051], ["Ge", 0.9076, 0.0957, 0.4065], ["Ge", 0.6285, 0.8631, 0.3972], ["Ge", 0.8821, 0.6124, 0.3986], ["Ge", 0.9971, 0.2421, 0.3585], ["Ge", 0.2491, 0.0023, 0.3645], ["Ge", 0.0017, 0.7502, 0.3585], ["Ge", 0.2511, 0.5003, 0.3592], ["Ge", 0.4991, 0.2466, 0.3611], ["Ge", 0.7554, 0.0063, 0.3594], ["Ge", 0.4933, 0.7409, 0.3569], ["Ge", 0.744, 0.4971, 0.3577], ["Ge", 0.125, 0.125, 0.3142], ["Ge", 0.375, 0.375, 0.3142], ["Ge", 0.125, 0.625, 0.3142], ["Ge", 0.375, 0.875, 0.3142], ["Ge", 0.625, 0.125, 0.3142], ["Ge", 0.875, 0.375, 0.3142], ["Ge", 0.625, 0.625, 0.3142], ["Ge", 0.875, 0.875, 0.3142], ["Ge", 0.0, 0.0, 0.2693], ["Ge", 0.25, 0.25, 0.2693], ["Ge", 0.0, 0.5, 0.2693], ["Ge", 0.25, 0.75, 0.2693], ["Ge", 0.5, 0.0, 0.2693], ["Ge", 0.75, 0.25, 0.2693], ["Ge", 0.5, 0.5, 0.2693], ["Ge", 0.75, 0.75, 0.2693], ["Ge", 0.125, 0.375, 0.2244], ["Ge", 0.375, 0.125, 0.2244], ["Ge", 0.125, 0.875, 0.2244], ["Ge", 0.375, 0.625, 0.2244], ["Ge", 0.625, 0.375, 0.2244], ["Ge", 0.875, 0.125, 0.2244], ["Ge", 0.625, 0.875, 0.2244], ["Ge", 0.875, 0.625, 0.2244], ["Ge", 0.0, 0.25, 0.1796], ["Ge", 0.25, 0.0, 0.1796], ["Ge", 0.0, 0.75, 0.1796], ["Ge", 0.25, 0.5, 0.1796], ["Ge", 0.5, 0.25, 0.1796], ["Ge", 0.75, 0.0, 0.1796], ["Ge", 0.5, 0.75, 0.1796], ["Ge", 0.75, 0.5, 0.1796], ["Ge", 0.125, 0.125, 0.1347], ["Ge", 0.375, 0.375, 0.1347], ["Ge", 0.125, 0.625, 0.1347], ["Ge", 0.375, 0.875, 0.1347], ["Ge", 0.625, 0.125, 0.1347], ["Ge", 0.875, 0.375, 0.1347], ["Ge", 0.625, 0.625, 0.1347], ["Ge", 0.875, 0.875, 0.1347], ["Ge", 0.9946, 0.0053, 0.0884], ["Ge", 0.2571, 0.2464, 0.0897], ["Ge", 0.997, 0.5015, 0.0913], ["Ge", 0.2528, 0.7532, 0.0914], ["Ge", 0.4934, 0.0057, 0.0872], ["Ge", 0.7495, 0.2482, 0.0883], ["Ge", 0.5001, 0.4959, 0.0898], ["Ge", 0.7511, 0.752, 0.0889], ["Ge", 0.1241, 0.3708, 0.0512], ["Ge", 0.3793, 0.1394, 0.0364], ["Ge", 0.1272, 0.8795, 0.0481], ["Ge", 0.3818, 0.6311, 0.0477], ["Ge", 0.6211, 0.3689, 0.043], ["Ge", 0.8721, 0.13, 0.0396], ["Ge", 0.619, 0.8753, 0.0454], ["Ge", 0.8773, 0.6243, 0.0439], ["Ge", 0.0059, 0.2675, 1.0], ["Ge", 0.2515, 0.9962, 0.0004], ["Ge", 0.0377, 0.726, 0.0059], ["Ge", 0.2375, 0.5119, 0.0127], ["Ge", 0.5383, 0.2332, 0.9866], ["Ge", 0.7281, 0.0065, 0.9994], ["Ge", 0.5183, 0.7325, 0.0001], ["Ge", 0.7252, 0.5185, 0.0042], ["O", 0.008, 0.7873, 0.5183], ["Ta", 0.2219, 0.8427, 0.6958], ["O", 0.7709, 0.9071, 0.9576], ["O", 0.4683, 0.8529, 0.802], ["Ta", 0.3449, 0.8493, 0.93], ["O", 0.4792, 0.4104, 0.679], ["O", 0.0224, 0.8046, 0.9592], ["O", 0.3171, 0.7438, 0.7295], ["O", 0.0664, 0.949, 0.6994], ["O", 0.6507, 0.0735, 0.6282], ["O", 0.0009, 0.5951, 0.808], ["Ta", 0.6241, 0.4308, 0.7831], ["O", 0.1374, 0.6134, 0.986], ["O", 0.7179, 0.2486, 0.8781], ["Ta", 0.1999, 0.0966, 0.7238], ["O", 0.5504, 0.1244, 0.7293], ["O", 0.3059, 0.7982, 0.6453], ["Ta", 0.8878, 0.8371, 0.9235], ["O", 0.4503, 0.3742, 0.767], ["O", 0.3662, 0.8902, 0.9907], ["O", 0.2212, 0.9334, 0.7526], ["Hf", 0.7016, 0.1568, 0.7652], ["Ta", 0.5877, 0.7088, 0.5207], ["O", 0.0286, 0.5342, 0.4865], ["O", 0.4752, 0.7265, 0.5711], ["O", 0.5557, 0.4037, 0.838], ["O", 0.8771, 0.6572, 0.9267], ["O", 0.1911, 0.5858, 0.5671], ["O", 0.2151, 0.6896, 0.4894], ["O", 0.7116, 0.6763, 0.4825], ["O", 0.9861, 0.9211, 0.8014], ["O", 0.2247, 0.3475, 0.8042], ["O", 0.1519, 0.0276, 0.8603], ["O", 0.6225, 0.5507, 0.7351], ["O", 0.7634, 0.4579, 0.9549], ["Ta", 0.5805, 0.5348, 0.6791], ["O", 0.197, 0.221, 0.8942], ["O", 0.7493, 0.3181, 0.7978], ["O", 0.4968, 0.6659, 0.662], ["O", 0.5804, 0.2176, 0.5681], ["O", 0.3202, 0.5065, 0.8747], ["Ta", 0.2037, 0.2242, 0.5595], ["O", 0.9898, 0.3482, 0.8107], ["O", 0.8441, 0.1439, 0.7236], ["O", 0.2256, 0.9883, 0.9427], ["O", 0.3149, 0.2143, 0.7284], ["Ta", 0.1431, 0.9418, 0.8084], ["O", 0.4538, 0.1989, 0.6564], ["O", 0.7104, 0.6649, 0.5651], ["O", 0.9666, 0.2007, 0.887], ["Ta", 0.9042, 0.4932, 0.9245], ["O", 0.6369, 0.32, 0.7339], ["O", 0.8364, 0.9338, 0.5787], ["O", 0.0589, 0.469, 0.6482], ["Ta", 0.9433, 0.0624, 0.6879], ["O", 0.6298, 0.63, 0.9878], ["Ta", 0.8628, 0.2691, 0.8468], ["O", 0.71, 0.2029, 0.4857], ["O", 0.8385, 0.1142, 0.819], ["O", 0.4723, 0.7512, 0.9466], ["O", 0.4543, 0.9601, 0.609], ["O", 0.4118, 0.897, 0.881], ["O", 0.8611, 0.4286, 0.8741], ["Ta", 0.1163, 0.4558, 0.5925], ["O", 0.1454, 0.1144, 0.7833], ["O", 0.6338, 0.8305, 0.6317], ["O", 0.7339, 0.5459, 0.8064], ["Ta", 0.0967, 0.463, 0.789], ["O", 0.5781, 0.1446, 0.817], ["O", 0.8433, 0.8747, 0.461], ["O", 0.2436, 0.7232, 0.9166], ["Ta", 0.999, 0.5894, 0.6858], ["O", 0.2185, 0.798, 0.8205], ["Hf", 0.3564, 0.7238, 0.79], ["Ta", 0.464, 0.7956, 0.6227], ["O", 0.8937, 0.632, 0.6427], ["O", 0.8351, 0.193, 0.5549], ["O", 0.3554, 0.871, 0.4589], ["O", 0.5013, 0.0932, 0.8889], ["O", 0.0703, 0.4801, 0.7322], ["O", 0.5228, 0.2908, 0.9346], ["O", 0.5593, 0.8617, 0.5012], ["Ta", 0.8076, 0.5613, 0.5932], ["O", 0.0774, 0.1731, 0.6952], ["O", 0.9794, 0.3815, 0.9633], ["O", 0.3534, 0.0588, 0.8176], ["O", 0.7748, 0.4171, 0.567], ["O", 0.8727, 0.3641, 0.4632], ["O", 0.0851, 0.1565, 0.972], ["Ta", 0.5007, 0.9897, 0.8365], ["O", 0.9754, 0.9798, 0.9156], ["O", 0.2484, 0.3544, 0.5974], ["O", 0.075, 0.5189, 0.9034], ["O", 0.9685, 0.5647, 0.5694], ["Ta", 0.8047, 0.9403, 0.817], ["O", 0.3481, 0.1508, 0.575], ["Ta", 0.3735, 0.4432, 0.8193], ["O", 0.0637, 0.3392, 0.5562], ["Ta", 0.4739, 0.2611, 0.7152], ["O", 0.4626, 0.5823, 0.8028], ["O", 0.2443, 0.557, 0.7967], ["O", 0.8301, 0.9277, 0.6809], ["Ta", 0.8532, 0.6353, 0.7848], ["O", 0.9076, 0.09, 0.6306], ["O", 0.6348, 0.1131, 0.9758], ["Ta", 0.0881, 0.6448, 0.5226], ["Ta", 0.7495, 0.9458, 0.6305], ["O", 0.7026, 0.5115, 0.6402], ["O", 0.4897, 0.6012, 0.4947], ["O", 0.283, 0.0002, 0.6833], ["Ta", 0.9318, 0.0711, 0.5656], ["O", 0.3734, 0.3865, 0.4732], ["O", 0.0989, 0.7157, 0.688], ["O", 0.6638, 0.942, 0.8487], ["O", 0.2912, 0.4655, 0.9621], ["Hf", 0.2457, 0.1872, 0.8353], ["Ta", 0.2247, 0.5572, 0.9182], ["Ta", 0.4889, 0.1229, 0.6078], ["O", 0.3907, 0.2853, 0.8504], ["O", 0.803, 0.7839, 0.7878], ["Ta", 0.6932, 0.2934, 0.5354], ["O", 0.2203, 0.2224, 0.501], ["Ta", 0.5504, 0.2435, 0.876], ["Ta", 0.0886, 0.1054, 0.9138], ["O", 0.8584, 0.8334, 0.8663], ["O", 0.7206, 0.981, 0.7686], ["O", 0.9739, 0.0209, 0.5108], ["O", 0.8749, 0.6051, 0.7273], ["O", 0.0962, 0.1099, 0.5779], ["O", 0.5989, 0.404, 0.508]]}, "definitions": "The barrier for holes is the channel's valence edge less the insulator's, and that for electrons is the insulator's conduction edge less the channel's. By our own rule, the glass's valence edge passes over one filled level for every 20 anions, which in oxides usually puts it 0.2 to 0.7 eV under the highest, and with nitrogen can put it further. Its conduction edge passes over up to as many empty levels that are spread over fewer than ten atoms.", "run_times": ["r²SCAN and HSE06 on the channel's crystal in our DFT code (8 atoms): 44 s on 16 vCPUs (Intel Xeon).", "melt, quench and vibrations of the glass with PET-MAD, 6 runs (100 atoms): 1,590 to 1,985 s each on 4 vCPUs (AMD EPYC).", "r²SCAN relaxation of the glass in our DFT code, 6 runs (100 atoms): 165 to 435 s each on 16 vCPUs (AMD EPYC, Intel Xeon).", "levels of the glass in our DFT code, once with HSE06 and twice with dielectric-dependent PBE0, 6 runs (100 atoms): 236 to 501 s each on 16 vCPUs (AMD EPYC).", "melt and quench of the insulator on the channel with PET-MAD, 10 runs (218 atoms): 527 to 1,132 s each on 16 vCPUs (AMD EPYC, Intel Xeon).", "r²SCAN relaxation of the stack in our DFT code, 10 runs (218 atoms): 259 to 676 s each on 16 vCPUs (AMD EPYC, Intel Xeon)."]}